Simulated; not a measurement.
{"series": "Defects on Ge's site in Ge, at a charge of −2, as scatterers of heat", "what_changes": "the guest", "about": "These values are gathered from the members' own records, and the series may have further members that aren't given here. A pair of members is compared in the methods that have both. The methods disagree on it if two put it in opposite orders, each by more than any stated margin, and it's otherwise too close to tell if one is within that margin. Signs are counted likewise. A percentage is null where the mean size is within the margin. Agreement between methods doesn't show that they're right.", "quantities": [{"quantity": "the thermal resistivity that 1e20 defects per cm³ add at 300 K, in m K/kW", "methods_and_checks": ["Each value is from VASP's force constants in that method, our T-matrix for one defect, and phono3py's Boltzmann equation, with our own sum over the three lowest branches. HSE06 and PBEsol take part of their force constants from r²SCAN, so the three aren't independent. Scattering by free carriers is left out, and for dopants that give them the measured added resistivity is typically four times r²SCAN's. For other impurities r²SCAN's is typically off by a factor of 1.6, either way. Both missed our pass mark of 1.5. Defects nearly always lower the conductivity, so the tally of signs says little here."], "members": [{"member": "Be", "r²SCAN": 5.07, "HSE06": 4.69, "PBEsol": 5.51}, {"member": "O", "note": "It's rough in r²SCAN and PBEsol, for a reason that its own record gives. In r²SCAN the guest has moved 1.2 Å off the site of the Ge that it replaces, so it isn't a plain substitution, and is more like an interstitial beside a vacancy.", "r²SCAN": 29.2, "PBEsol": 38.5}, {"member": "Mg", "r²SCAN": 12.5, "HSE06": 12.0, "PBEsol": 17.0}, {"member": "Ca", "note": "In r²SCAN the guest has moved 1.1 Å off the site of the Ge that it replaces, so it isn't a plain substitution, and is more like an interstitial beside a vacancy.", "r²SCAN": 27.1}, {"member": "Fe", "r²SCAN": 11.1, "HSE06": 11.6}, {"member": "Zn", "r²SCAN": 5.21, "HSE06": 5.58, "PBEsol": 6.68}, {"member": "Sr", "note": "It's rough in r²SCAN and PBEsol, for a reason that its own record gives. In r²SCAN the guest has moved 1.1 Å off the site of the Ge that it replaces, so it isn't a plain substitution, and is more like an interstitial beside a vacancy.", "r²SCAN": 34.8, "PBEsol": 50.7}, {"member": "Cd", "r²SCAN": 12.0, "HSE06": 11.2, "PBEsol": 14.0}], "agreement": {"all methods": {"on_each_member's_sign": {"agree": 7, "disagree": 0}, "on_each_pair's_order": {"agree": 18, "disagree": 1}}, "PBEsol against r²SCAN": {"on_each_member's_sign": {"agree": 6, "disagree": 0}, "on_each_pair's_order": {"agree": 15, "disagree": 0}, "mean_difference": 5.6, "mean_absolute_difference_as_percent_of_the_mean_size": 34.0, "mean_absolute_difference_in_changes_between_members_as_percent_of_their_mean_size": 46.7}, "HSE06 against r²SCAN": {"on_each_member's_sign": {"agree": 5, "disagree": 0}, "on_each_pair's_order": {"agree": 9, "disagree": 1}, "mean_difference": -0.162, "mean_absolute_difference_as_percent_of_the_mean_size": 5.6, "mean_absolute_difference_in_changes_between_members_as_percent_of_their_mean_size": 16.0}}}, {"quantity": "the fall in the conductivity, as a mean over directions, at 300 K with 1e20 defects per cm³, in per cent", "methods_and_checks": ["Each value is from VASP's force constants in that method, our T-matrix for one defect, and phono3py's Boltzmann equation, with our own sum over the three lowest branches. HSE06 and PBEsol take part of their force constants from r²SCAN, so the three aren't independent. Scattering by free carriers is left out, and for dopants that give them the measured added resistivity is typically four times r²SCAN's. For other impurities r²SCAN's is typically off by a factor of 1.6, either way. Both missed our pass mark of 1.5. Defects nearly always lower the conductivity, so the tally of signs says little here."], "members": [{"member": "Be", "r²SCAN": 22.7, "HSE06": 23.0, "PBEsol": 21.1}, {"member": "O", "note": "It's rough in r²SCAN and PBEsol, for a reason that its own record gives. In r²SCAN the guest has moved 1.2 Å off the site of the Ge that it replaces, so it isn't a plain substitution, and is more like an interstitial beside a vacancy.", "r²SCAN": 62.9, "PBEsol": 65.1}, {"member": "Mg", "r²SCAN": 42.0, "HSE06": 43.4, "PBEsol": 45.2}, {"member": "Ca", "note": "In r²SCAN the guest has moved 1.1 Å off the site of the Ge that it replaces, so it isn't a plain substitution, and is more like an interstitial beside a vacancy.", "r²SCAN": 61.1}, {"member": "Fe", "r²SCAN": 39.0, "HSE06": 42.5}, {"member": "Zn", "r²SCAN": 23.2, "HSE06": 26.2, "PBEsol": 24.4}, {"member": "Sr", "note": "It's rough in r²SCAN and PBEsol, for a reason that its own record gives. In r²SCAN the guest has moved 1.1 Å off the site of the Ge that it replaces, so it isn't a plain substitution, and is more like an interstitial beside a vacancy.", "r²SCAN": 66.8, "PBEsol": 71.1}, {"member": "Cd", "r²SCAN": 41.0, "HSE06": 41.7, "PBEsol": 40.4}], "agreement": {"margin": 1.0, "all methods": {"on_each_member's_sign": {"agree": 7, "disagree": 0}, "on_each_pair's_order": {"agree": 15, "disagree": 0, "too_close_to_tell": 4}}, "PBEsol against r²SCAN": {"on_each_member's_sign": {"agree": 6, "disagree": 0}, "on_each_pair's_order": {"agree": 13, "disagree": 0, "too_close_to_tell": 2}, "mean_difference": 1.45, "mean_absolute_difference_as_percent_of_the_mean_size": 5.1, "mean_absolute_difference_in_changes_between_members_as_percent_of_their_mean_size": 12.3}, "HSE06 against r²SCAN": {"on_each_member's_sign": {"agree": 5, "disagree": 0}, "on_each_pair's_order": {"agree": 6, "disagree": 0, "too_close_to_tell": 4}, "mean_difference": 1.78, "mean_absolute_difference_as_percent_of_the_mean_size": 5.3, "mean_absolute_difference_in_changes_between_members_as_percent_of_their_mean_size": 15.4}}}, {"quantity": "the guest's mean stiffness against being moved alone, as a change in per cent from that of the atom that it replaces", "methods_and_checks": ["Each value is from VASP's force constants in that method, our T-matrix for one defect, and phono3py's Boltzmann equation, with our own sum over the three lowest branches. HSE06 and PBEsol take part of their force constants from r²SCAN, so the three aren't independent. Scattering by free carriers is left out, and for dopants that give them the measured added resistivity is typically four times r²SCAN's. For other impurities r²SCAN's is typically off by a factor of 1.6, either way. Both missed our pass mark of 1.5."], "members": [{"member": "Be", "r²SCAN": -27.0, "HSE06": -27.0, "PBEsol": -22.0}, {"member": "O", "note": "It's rough in r²SCAN and PBEsol, for a reason that its own record gives. In r²SCAN the guest has moved 1.2 Å off the site of the Ge that it replaces, so it isn't a plain substitution, and is more like an interstitial beside a vacancy.", "r²SCAN": -7.0, "PBEsol": -20.0}, {"member": "Mg", "r²SCAN": -27.0, "HSE06": -30.0, "PBEsol": -28.0}, {"member": "Ca", "note": "In r²SCAN the guest has moved 1.1 Å off the site of the Ge that it replaces, so it isn't a plain substitution, and is more like an interstitial beside a vacancy.", "r²SCAN": -53.0}, {"member": "Fe", "r²SCAN": -9.0, "HSE06": -16.0}, {"member": "Zn", "r²SCAN": -25.0, "HSE06": -28.0, "PBEsol": -22.0}, {"member": "Sr", "note": "It's rough in r²SCAN and PBEsol, for a reason that its own record gives. In r²SCAN the guest has moved 1.1 Å off the site of the Ge that it replaces, so it isn't a plain substitution, and is more like an interstitial beside a vacancy.", "r²SCAN": -49.0, "PBEsol": -49.0}, {"member": "Cd", "r²SCAN": -24.0, "HSE06": -25.0, "PBEsol": -21.0}], "agreement": {"margin": 2.0, "all methods": {"on_each_member's_sign": {"agree": 7, "disagree": 0}, "on_each_pair's_order": {"agree": 11, "disagree": 0, "too_close_to_tell": 8}}, "PBEsol against r²SCAN": {"on_each_member's_sign": {"agree": 6, "disagree": 0}, "on_each_pair's_order": {"agree": 7, "disagree": 0, "too_close_to_tell": 8}, "mean_difference": -0.5, "mean_absolute_difference_as_percent_of_the_mean_size": 15.7, "mean_absolute_difference_in_changes_between_members_as_percent_of_their_mean_size": 47.5}, "HSE06 against r²SCAN": {"on_each_member's_sign": {"agree": 5, "disagree": 0}, "on_each_pair's_order": {"agree": 5, "disagree": 0, "too_close_to_tell": 5}, "mean_difference": -2.8, "mean_absolute_difference_as_percent_of_the_mean_size": 12.5, "mean_absolute_difference_in_changes_between_members_as_percent_of_their_mean_size": 41.0}}}]}